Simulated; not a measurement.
{"material": "amorphous Hf₇₇Si₂₃ oxynitride with 29% N", "family": "amorphous high-κ oxides", "design": {"base": "Hf", "second": "Si", "second_percent": 23, "third": null, "third_percent": 0, "fourth": null, "fourth_percent": 0, "nitrogen": 29}, "nominal_atomic_percent": {"Hf": 28.03, "N": 18.44, "O": 45.15, "Si": 8.37}, "method": "The learned potential PET-MAD-S 1.6 cooled 6 melts of about 98 atoms (starting temperature 4400 to 4500 K) at 97 to 99 K/ps, with its pressure corrected to DFT's, to 45% of their starting temperature, and then to 300 K in a few ps. r²SCAN+rVV10 then relaxed each glass's atoms and volume at 0 K. Springs kept the hot anions from pairing. So fast a quench leaves more disorder than a real glass has, and the composition may really crystallise or unmix. VASP then calculated the cells in r²SCAN+rVV10 at one k-point, without spin. A cell counts as relaxed if no force is over 0.15 eV/Å. A learned potential proposes how the ions follow a strain or a field, and directions in which it slides are pinned. That can leave one cell's modulus a fifth too high. The moduli are Voigt's averages, an upper bound. Neighbours are counted within 1.32 times the cation's usual distance to its three nearest anions, and their means are over the cations. The mean bond length averages each kind of bond's median. The formation energy is from the elements' crystals and molecules, whose runs had their own cutoff and k-meshes, with no correction. The electrons' responses are plain r²SCAN's. The spectrum is of independent electrons on a finer mesh, with the empty bands raised by HSE06's shift. Tauc's line is fitted where α is 30,000 to 200,000 per cm, and no gap is given where it ends well below the cells' lowest transitions. The index is at 633 nm, from ε∞ in a finite field, with that spectrum's dispersion.", "check_against_measurements": {"summary": "Against measurements on dense films and bulk glasses of oxides and oxynitrides, this method's mean error, and its root-mean-square error in a change, were: density 1% low and 5% (45 cases); Young's modulus 18% low and 21% (29 cases); index 1% high and 3% (34 cases); dielectric constant κ 3% low and 37% (76 cases); Tauc gap 13% low and 23% (31 cases, and 1 with no value). Over amorphous materials of all sorts, they were 1% high and 2% for 50 bond lengths, and 1% high and 13% for 53 coordination numbers. No formation energy or thermal conductivity was compared.", "properties": {"density": {"bar": "met", "least_change_taken_as_resolved": "12%"}, "Young's modulus": {"bar": "missed, with an error in a change of 21% (23% among films), against a bar of 11% and 64% for predicting no change", "least_change_taken_as_resolved": "26%"}, "refractive index": {"bar": "missed, with an error in a change of 4.1% among films, against a bar of 3.5% and 19% for predicting no change", "least_change_taken_as_resolved": "7%"}, "dielectric constant κ": {"bar": "missed, with an error in a change of 37% (45% among films), against a bar of 15% and 90% for predicting no change", "least_change_taken_as_resolved": "57%"}, "Tauc gap": {"bar": "missed, with an error in a change of 23%, against a bar of 9% and 39% for predicting no change", "least_change_taken_as_resolved": "26%"}, "mean bond length": {"bar": "missed, with an error in a change of 2.7% among films, against a bar of 2% and 22% for predicting no change", "least_change_taken_as_resolved": "4%"}, "mean coordination number": {"bar": "missed, with an error in a change of 13% (15% among films), against a bar of 10% and 69% for predicting no change", "least_change_taken_as_resolved": "17%"}}}, "density_g_per_cm3": {"mean": 8.337, "standard_error": 0.092, "cells": 6}, "youngs_modulus_gpa": {"mean": 141.468, "standard_error": 6.177, "cells": 6}, "refractive_index": {"mean": 2.178, "standard_error": 0.02, "cells": 4}, "static_dielectric_constant": {"mean": 18.208, "standard_error": 0.906, "cells": 4}, "tauc_gap_ev": {"mean": 4.116, "standard_error": 0.155, "cells": 4}, "mean_coordination": {"mean": 5.654, "standard_error": 0.036, "cells": 6}, "mean_bond_length_angstrom": {"mean": 2.056, "standard_error": 0.004, "cells": 6}, "formation_energy_ev_per_atom": {"mean": -2.921, "standard_error": 0.013, "cells": 6}, "reuss_lower_bound_on_youngs_modulus_gpa": 129.175, "neighbours": {"Hf": {"N": {"number": 1.855, "median_distance_angstrom": 2.151}, "O": {"number": 4.279, "median_distance_angstrom": 2.121}}, "N": {"Hf": {"number": 2.833, "median_distance_angstrom": 2.151}, "Si": {"number": 0.787, "median_distance_angstrom": 1.71}}, "O": {"Hf": {"number": 2.654, "median_distance_angstrom": 2.121}, "Si": {"number": 0.425, "median_distance_angstrom": 1.649}}, "Si": {"N": {"number": 1.735, "median_distance_angstrom": 1.71}, "O": {"number": 2.306, "median_distance_angstrom": 1.649}}}, "spectrum": {"note": "Near and below the gap it includes the defect states that so fast a quench leaves.", "photon_energy_ev": [3.1, 3.6, 4.1, 4.6, 5.1, 5.6, 6.1, 6.6, 7.1], "epsilon_2": [0.0, 0.0, 0.069, 0.346, 1.151, 2.253, 3.202, 3.97, 4.527]}, "notes_on_the_results": {"remarks": ["HSE06's highest filled and lowest empty levels at Γ, which may be a defect's, lie 3.78, 4.06, 3.96, 4.45 eV apart in the cells. It puts the six levels on each side of the gap 0.90 eV further apart, on average, than r²SCAN does.", "Tauc's line is fitted to the cells' mean r²SCAN spectrum of independent electrons, raised by that much, where α is 30,000 to 200,000 cm⁻¹. α first reaches 10,000 cm⁻¹ at 4.20 eV and 100,000 cm⁻¹ at 5.05 eV.", "The cells' own indices are 2.220, 2.193, 2.125, 2.174, and those cells' mean density is 8.352 g/cm³."]}, "run_times": ["melt and quench on the learned potential PET-MAD-S 1.6 (with VASP's single points, to correct its pressure), 6 runs (96 to 99 atoms): 6,655 to 10,117 s each on 4 vCPUs (AMD EPYC).", "r²SCAN+rVV10 relaxation in VASP, 6 runs (96 to 99 atoms): 291 to 3,542 s each on 16 vCPUs (AMD EPYC, Intel Xeon).", "r²SCAN response to a field in VASP, 4 runs (96 to 99 atoms): 1,149 to 2,459 s each on 16 vCPUs (AMD EPYC, Intel Xeon).", "r²SCAN+rVV10 force constants in VASP, 4 runs (96 to 99 atoms): 609 to 772 s each on 16 vCPUs (AMD EPYC).", "r²SCAN+rVV10 elastic constants in VASP, 6 runs (96 to 99 atoms): 822 to 2,411 s each on 16 vCPUs (AMD EPYC).", "HSE06 levels in VASP, 4 runs (96 to 99 atoms): 136 to 252 s each on 16 vCPUs (AMD EPYC, Intel Xeon).", "r²SCAN optical spectrum in VASP, 4 runs (96 to 99 atoms): 475 to 1,204 s each on 16 vCPUs (AMD EPYC, Intel Xeon)."]}